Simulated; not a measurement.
{"formula": "Li2Ni3RhO8", "space_group": "C2/m", "property": "orbital make-up of the electronic states", "method": {"name": "r²SCAN+U (U = 2.4 eV on Ni), with Löwdin's projections of the states", "program": "our DFT code", "known_error": "In our tests on eleven compounds of Cr to Ni, VASP's U, which acts on other orbitals than our DFT code's, gave the d states 1 to 9 points more of the valence edge, in one made the lowest empty state another band's, and moved the d states' centre up by up to 0.4 eV and the anion's p down by up to 0.6 in the five where those were compared, while another choice of orbitals often changes a share by 10 to 60% of itself."}, "notes": ["Our DFT code projects the states on free atoms' orbitals, made orthogonal by Löwdin's method, and our own script averages over energy, so counts and shares are approximate.", "A shell's centre is the mean energy of the middle 80% of its filled states, over all its element's atoms, and its marks are the means around their 10% and 90% points. Its count includes its share of the bonds, so a formally empty shell has one too.", "What a shell has below the lowest energy that is counted, as in the 2s bands of N, O and F, is left out, so its count can be short.", "Energies are from the valence-band top, and states are counted down to −12 eV. A shell may have gaps between its marks, so its centre is a mean and needn't be a level. Weight in a distant band can pull a mark far out, and the centre too.", "The U lowers the filled states of the shell that it acts on and raises the empty ones, so these figures depend on its size.", "The shares of the highest filled and the lowest empty state are means over any states that are degenerate with them. Those within 0.3 eV can differ, since a flatter band nearby can outweigh that state.", "The rest of the states lies in shells that aren't named, such as most elements' outer s, or in no orbital, as between the atoms. Most metals' empty p shells aren't projected on, so their neighbours' counts and shares take in part of that weight.", "The remaining notes are on the crystal's structure and ground state.", "r²SCAN+U can choose the wrong magnetic order, or give one to a crystal that really has none.", "With a U, an order of the d orbitals can distort a crystal far more than it really does."], "caution": "The crystal's structure or ground state is in some doubt; see the notes after the results.", "structure": {"cell": {"a": 10.064, "b": 5.642, "c": 5.915, "beta": 125.48}, "sites": [["Li", "4i", 0.3798, 0, 0.6195], ["Ni", "2a", 0, 0, 0], ["Ni", "4e", 0.25, 0.25, 0], ["Rh", "2c", 0, 0, 0.5], ["O", "4i", 0.2391, 0, 0.2021], ["O", "4i", 0.246, 0, 0.785], ["O", "8j", 0.0225, 0.2353, 0.7637]], "relaxed_in": "r²SCAN+U (U = 2.4 eV on Ni)", "starting_structure": "a calculated one, made by putting other elements into a structure from the Materials Project or the Crystallography Open Database and relaxing it with the learned potential PET-OMat"}, "values": {"filled_shells": {"Ni 3d": {"electrons_per_atom": 8.0, "centre_eV": -4.07, "lower_mark_eV": -6.5, "upper_mark_eV": -1.7}, "Rh 4d": {"electrons_per_atom": 7.0, "centre_eV": -3.3, "lower_mark_eV": -6.7, "upper_mark_eV": -0.6}, "O 2p": {"electrons_per_atom": 4.9, "centre_eV": -3.95, "lower_mark_eV": -6.6, "upper_mark_eV": -1.5}}, "shares_within_0.3_eV_of_the_valence_band_top_percent": {"O 2p": 65, "Ni 3d": 26, "Rh 4d": 7, "the rest": 2}, "shares_within_0.3_eV_of_the_conduction_band_bottom_percent": {"O 2p": 42, "Rh 4d": 40, "Ni 3d": 15, "the rest": 4}, "shares_of_the_highest_filled_state_percent": {"O 2p": 69, "Ni 3d": 23, "Rh 4d": 7, "the rest": 1}, "shares_of_the_lowest_empty_state_percent": {"Rh 4d": 60, "O 2p": 35, "Ni 3d": 3, "the rest": 3}}, "ground_state": {"method": "r²SCAN+U", "program": "our DFT code", "energy_above_hull_meV_per_atom": 16, "magnetic_order": "antiferromagnetic"}, "notes_on_the_results": {"notes": ["The remaining notes are on the crystal's structure and ground state.", "The crystal's relaxation began in space group R-3m with 14 atoms in the primitive cell, and didn't keep that symmetry.", "Against the structure on which the magnetic orders were first compared, the lowest one's relaxation strains the crystal by up to 2.0% and shifts atoms by up to 0.11 Å.", "The electrons with a U may settle in several states, and this is the lowest that a search found in this cell.", "The crystal has moments on Rh, which has no U, and in our tests on such compounds so narrow a gap in r²SCAN+U was typically a seventh of HSE06's.", "The ground state leaves out spin–orbit coupling, which is strong on Rh, and can change or remove the moments, and with them the order and any gap."]}, "run_times": {"this_property": ["Our DFT code, r²SCAN+U single point with density of states (28 atoms, 100 k-points, 700-point k-mesh for the density of states, spin-polarised): 2.5 min on 16 vCPUs (Intel Xeon)."]}}